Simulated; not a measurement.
{"material": "ZrB₁₂ on Ge(110)", "family": "metallic compounds on silicon and germanium", "design": {"semiconductor": "Ge", "face": "(110)", "contact": "ZrB12"}, "name": "ZrB₁₂ on Ge(110)", "semiconductor": "Ge", "semiconductor_face": "(110)", "contact": "ZrB12", "contact_structure": "relaxed from COD 8100741", "contact_space_group": "Fm-3m", "spin": "none, so any magnetic order is left out", "terminating_element": null, "segregated_element": null, "method": "Periodic cells of alternating semiconductor and contact, each with two interfaces and its own orientation of the contact, which takes the strain. The learned potential PET-MAD chose each cell's endings and arrangement. Our DFT code then relaxed all but the semiconductor's middle in r²SCAN (PAW, 480 eV). A barrier joins r²SCAN's Fermi level to the bulk's HSE06 band edges through the electrostatic potential in that middle, with spin–orbit coupling in the valence edge. It and the interface energy are means of the cell's two interfaces. The interface energy is against the bulk semiconductor and the strained contact, whose strain energy is the learned potential's, at the chemical potentials given, which are in the middle of any range that is left free, and against the pure element for any added atoms. That with no reservoir has each cell at the potentials that favour it least, of those that the two crystals allow. A relaxation has settled once its forces are under 0.12 eV/Å and the next step promises under 0.03 eV, or once they are under 0.35 eV/Å and two steps have gained under 0.03 eV.", "check_against_measurements": {"summary": "This method failed its comparison with measurements on such contacts. Against published barriers of 12 compound contacts on Si and Ge, half of them sputtered nitrides and most with one reading, it was 0.30 eV off (root mean square). The difference between two contacts was 0.36 eV off, which is worse than the 0.26 eV of predicting none, and had the right sign in only 7 of 18 pairs that differ by 0.2 eV or more. Three of the nitrides, including the worst miss, had an amorphous layer at the interface, which the calculation lacks, but it fails without them too. SiGe and interface energies are unchecked. So these values are this method's, and aren't known to be a real contact's.", "properties": {}}, "known_limit": "In the comparison with measurements, six of the seven contacts on Ge whose electron barriers were calculated under 0.35 eV measure 0.49 to 0.60 eV. So a low calculated electron barrier on Ge, or a high one for holes, is probably not a real contact's.", "notes": ["with one cell, the barrier is that of the arrangement found, and another search could give a different one", "every interface is clean and at 0 K; the search lets the outer 3 to 4 Å of each crystal mix, which for a reactive metal can take up most or all of the contact, as that may be only 11 Å thick", "the search is short and can miss the lowest arrangement, and the barriers have no image lowering or band bending", "the k-mesh is shifted to leave out the zone's centre, so states at a band's very edge aren't sampled; a negative barrier means that the Fermi level lies in the band, and its size is rough", "VASP supplied the band edges' small steps from the k-mesh to the true extrema, and the spin–orbit shift"], "electron_barrier_eV": 0.49, "hole_barrier_eV": 0.16, "hse06_band_gap_eV": 0.65, "interface_energy_J_per_m2": 1.3, "interface_energy_with_no_reservoir_J_per_m2": 1.85, "values_are": "means over the cells", "cells_without_a_result": 0, "barrier_standard_error_eV": 0.14, "barrier_standard_error_is": "from the 0.14 eV by which such a contact's cells usually scatter", "chemical_potentials_against_the_elements_eV": {"Ge": 0.0, "Zr": -1.48, "B": -0.12}, "cells": [{"contact_face": "(110)", "contact_strains_percent": [-6.0, -6.0], "area_angstrom2": 68.3, "formula": "B106Ge84Zr12", "electron_barrier_eV": 0.49, "hole_barrier_eV": 0.16, "interface_energy_J_per_m2": 1.3, "rough_electron_barriers_at_the_semiconductors_upper_and_lower_faces_from_the_field_in_its_middle_eV": [0.59, 0.4], "k_mesh": [4, 4, 1], "largest_force_eV_per_angstrom": 0.109, "relaxation_settled": true, "thickest_mixed_layer_angstrom": 0.7, "contact_atoms": 118, "contact_atoms_over_3.6_angstrom_from_the_semiconductors": 76, "structure_from_the_learned_potential": {"lattice_angstrom": [[4.013, 5.676, 0.0], [-8.027, 5.676, 0.0], [-5.304, 0.791, 41.398]], "species": ["Zr", "Zr", "B", "B", "B", "B", "B", "B", "B", "B", "B", "B", "B", "B", "B", "B", "B", "B", "B", "B", "B", "B", "B", "B", "B", "B", "Zr", "Zr", "B", "B", "B", "B", "Zr", "Ge", "Ge", "Ge", "Ge", "Zr", "Ge", "Ge", "Ge", "Ge", "Ge", "Ge", "Ge", "Ge", "Ge", "Ge", "Ge", "Ge", "Ge", "Ge", "Ge", "Ge", "Ge", "Ge", "Ge", "Ge", "Ge", "Ge", "Ge", "Ge", "Ge", "Ge", "Ge", "Ge", "Ge", "Ge", "Ge", "Ge", "Ge", "Ge", "Ge", "Ge", "Ge", "Ge", "Ge", "Ge", "Ge", "Ge", "Ge", "Ge", "Ge", "Ge", "Ge", "Ge", "Ge", "Ge", "Ge", "Ge", "Ge", "Ge", "Ge", "Ge", "Ge", "Ge", "Ge", "Ge", "Ge", "Ge", "Ge", "Ge", "Ge", "Ge", "Ge", "Ge", "Ge", "Ge", "Ge", "Ge", "Ge", "Ge", "Ge", "Ge", "Ge", "Ge", "Ge", "Ge", "B", "B", "B", "B", "B", "B", "B", "B", "B", "B", "Zr", "Zr", "B", "B", "B", "B", "B", "B", "B", "B", "B", "B", "B", "B", "B", "B", "B", "B", "B", "B", "B", "B", "B", "B", "B", "B", "Zr", "Zr", "B", "B", "B", "B", "B", "B", "B", "B", "B", "B", "B", "B", "B", "B", "B", "B", "B", "B", "B", "B", "B", "B", "B", "B", "Zr", "Zr", "B", "B", "B", "B", "B", "B", "B", "B", "B", "B", "B", "B", "B", "B", "B", "B", "B", "B", "B", "B"], "cartesian_positions_angstrom": [[-1.733, 4.162, -17.06], [-5.741, 7.014, -17.017], [-1.073, 7.943, -16.791], [-2.373, 8.895, -16.753], [2.958, 5.134, -16.745], [1.625, 6.048, -16.753], [-3.713, 5.625, -16.14], [0.282, 2.747, -16.098], [-3.671, 2.83, -16.006], [-5.122, 9.301, -15.899], [-1.154, 6.437, -15.925], [-6.335, 4.737, -15.923], [0.212, 5.455, -15.905], [-2.279, 1.884, -15.901], [-7.704, 5.709, -15.861], [-3.74, 8.328, -15.836], [0.289, 7.008, -15.123], [-3.594, 4.248, -15.16], [1.588, 3.051, -15.042], [-3.733, 9.865, -14.982], [-5.001, 5.302, -15.066], [-0.981, 2.496, -14.98], [0.12, 4.032, -14.964], [-2.445, 5.85, -14.985], [0.48, 1.468, -14.954], [-3.858, 6.878, -14.96], [2.201, 5.554, -14.491], [-1.651, 8.491, -14.484], [-2.609, 4.445, -13.836], [-6.241, 7.55, -13.811], [-4.92, 6.468, -13.67], [-1.124, 3.713, -13.551], [-7.066, 5.541, -12.961], [0.351, 7.093, -13.037], [-4.422, 4.657, -12.582], [-1.237, 1.871, -12.496], [0.358, 4.65, -12.343], [-2.192, 6.107, -12.388], [-3.322, 8.589, -12.115], [-5.909, 8.49, -12.028], [-3.995, 11.217, -10.187], [-1.92, 1.415, -10.075], [-4.03, 5.636, -10.083], [-0.028, 5.76, -10.057], [-6.068, 7.06, -9.995], [-2.12, 7.292, -9.962], [-0.021, 4.273, -8.056], [-1.99, 2.813, -8.056], [-4.023, 9.966, -8.063], [-3.974, 4.253, -8.043], [2.002, 2.854, -8.025], [-2.016, 8.592, -7.939], [-2.007, 7.095, -6.02], [-6.02, 7.095, -6.02], [2.007, 7.095, -6.02], [-4.013, 5.676, -6.02], [-8.027, 5.676, -6.02], [0.0, 5.676, -6.02], [-4.013, 4.257, -4.013], [-4.013, 9.932, -4.013], [0.0, 4.257, -4.013], [-2.007, 8.514, -4.013], [-6.02, 8.514, -4.013], [-2.007, 2.838, -4.013], [-2.007, 7.095, -2.007], [-6.02, 7.095, -2.007], [2.007, 7.095, -2.007], [-4.013, 5.676, -2.007], [-8.027, 5.676, -2.007], [0.0, 5.676, -2.007], [-4.013, 4.257, 0.0], [-4.013, 9.932, 0.0], [0.0, 4.257, 0.0], [-2.007, 8.514, 0.0], [-6.02, 8.514, 0.0], [-2.007, 2.838, 0.0], [-2.007, 7.095, 2.007], [-6.02, 7.095, 2.007], [2.007, 7.095, 2.007], [-4.013, 5.676, 2.007], [-8.027, 5.676, 2.007], [0.0, 5.676, 2.007], [-4.013, 4.257, 4.013], [-4.013, 9.932, 4.013], [0.0, 4.257, 4.013], [-2.007, 8.514, 4.013], [-6.02, 8.514, 4.013], [-2.007, 2.838, 4.013], [-2.007, 7.095, 6.02], [-6.02, 7.095, 6.02], [2.007, 7.095, 6.02], [-4.013, 5.676, 6.02], [-8.027, 5.676, 6.02], [0.0, 5.676, 6.02], [-0.009, 4.25, 8.024], [-6.014, 8.519, 8.024], [-4.006, 9.941, 8.036], [-4.015, 4.263, 8.044], [-2.017, 2.828, 8.036], [-2.007, 8.507, 8.045], [-0.022, 5.653, 10.041], [-8.011, 5.696, 10.041], [-6.003, 7.116, 10.04], [1.987, 7.071, 10.041], [-4.016, 5.669, 10.074], [-2.012, 7.097, 10.073], [-0.029, 4.212, 12.021], [-5.998, 8.551, 12.025], [-3.991, 9.972, 12.06], [-2.035, 2.79, 12.064], [-4.0, 4.233, 12.083], [-2.025, 8.53, 12.084], [0.019, 0.091, 14.025], [1.981, 6.994, 14.026], [-0.087, 5.532, 14.064], [-5.939, 7.226, 14.066], [-1.953, 7.152, 14.122], [-4.069, 5.603, 14.125], [-0.925, 4.502, 15.643], [-5.096, 8.259, 15.636], [-4.625, 9.835, 15.697], [-1.395, 2.926, 15.698], [-4.5, 4.308, 15.797], [-1.521, 8.44, 15.797], [-7.558, 5.346, 16.067], [1.539, 7.412, 16.066], [-2.197, 10.026, 16.14], [-3.823, 2.727, 16.142], [-3.009, 6.379, 16.783], [1.003, 3.548, 16.758], [0.298, 0.977, 17.23], [1.709, 6.106, 17.232], [3.135, 5.032, 17.262], [-1.128, 2.049, 17.262], [-5.03, 7.826, 17.276], [-0.986, 4.932, 17.287], [-0.89, 7.885, 17.401], [-5.131, 4.866, 17.399], [-3.734, 3.901, 17.405], [-2.28, 8.855, 17.403], [-6.45, 7.241, 18.167], [0.43, 5.526, 18.174], [-5.053, 6.313, 18.189], [-0.972, 6.445, 18.203], [-2.409, 4.438, 18.223], [-3.613, 8.322, 18.211], [-1.075, 3.428, 18.263], [-4.949, 9.329, 18.266], [3.011, 6.378, 18.342], [-0.998, 9.213, 18.477], [-3.671, 6.844, 19.047], [0.345, 4.019, 18.974], [1.65, 3.072, 18.967], [-2.364, 5.924, 19.044], [1.021, 7.782, 19.333], [-3.03, 10.658, 19.333], [-3.678, 8.259, 20.015], [0.353, 5.379, 20.022], [-4.997, 6.372, 20.01], [-0.924, 3.547, 20.048], [-6.377, 7.398, 20.016], [-2.344, 4.537, 20.044], [3.01, 6.38, 20.042], [-0.988, 9.205, 20.124], [-5.124, 9.202, 20.054], [-1.059, 6.368, 20.044], [1.614, 5.883, 20.942], [-2.413, 8.705, 20.962], [0.39, 1.216, 20.93], [-3.613, 4.083, 20.983], [-0.982, 2.185, 20.955], [-5.004, 5.035, 20.961], [2.975, 4.899, 20.945], [-1.048, 7.714, 20.98], [-5.008, 7.777, 21.0], [-0.992, 4.956, 21.02], [-3.667, 11.096, 21.804], [0.34, 8.27, 21.815], [1.645, 7.35, 21.817], [-2.362, 10.175, 21.83], [-2.993, 6.367, 22.068], [0.997, 3.547, 22.027], [0.373, 1.205, 22.699], [-3.632, 4.032, 22.753], [3.001, 4.916, 22.716], [-1.002, 7.746, 22.745], [1.623, 5.893, 22.722], [-2.392, 8.718, 22.729], [-1.001, 4.961, 22.723], [-5.013, 7.777, 22.696], [-1.01, 2.186, 22.733], [-5.013, 5.006, 22.733], [-2.365, 4.508, 23.684], [-6.393, 7.326, 23.644], [0.365, 5.42, 23.663], [-3.654, 8.258, 23.673], [-1.018, 6.405, 23.687], [-5.054, 9.223, 23.618], [-0.99, 3.52, 23.699], [-5.007, 6.346, 23.672], [3.014, 6.392, 23.602], [-1.015, 9.213, 23.629]]}, "structure_relaxed_in_r2scan": {"lattice_angstrom": [[4.013, 5.676, 0.0], [-8.027, 5.676, 0.0], [-5.282, 0.725, 41.365]], "species": ["Zr", "Zr", "B", "B", "B", "B", "B", "B", "B", "B", "B", "B", "B", "B", "B", "B", "B", "B", "B", "B", "B", "B", "B", "B", "B", "B", "Zr", "Zr", "B", "B", "B", "B", "Zr", "Ge", "Ge", "Ge", "Ge", "Zr", "Ge", "Ge", "Ge", "Ge", "Ge", "Ge", "Ge", "Ge", "Ge", "Ge", "Ge", "Ge", "Ge", "Ge", "Ge", "Ge", "Ge", "Ge", "Ge", "Ge", "Ge", "Ge", "Ge", "Ge", "Ge", "Ge", "Ge", "Ge", "Ge", "Ge", "Ge", "Ge", "Ge", "Ge", "Ge", "Ge", "Ge", "Ge", "Ge", "Ge", "Ge", "Ge", "Ge", "Ge", "Ge", "Ge", "Ge", "Ge", "Ge", "Ge", "Ge", "Ge", "Ge", "Ge", "Ge", "Ge", "Ge", "Ge", "Ge", "Ge", "Ge", "Ge", "Ge", "Ge", "Ge", "Ge", "Ge", "Ge", "Ge", "Ge", "Ge", "Ge", "Ge", "Ge", "Ge", "Ge", "Ge", "Ge", "Ge", "Ge", "B", "B", "B", "B", "B", "B", "B", "B", "B", "B", "Zr", "Zr", "B", "B", "B", "B", "B", "B", "B", "B", "B", "B", "B", "B", "B", "B", "B", "B", "B", "B", "B", "B", "B", "B", "B", "B", "Zr", "Zr", "B", "B", "B", "B", "B", "B", "B", "B", "B", "B", "B", "B", "B", "B", "B", "B", "B", "B", "B", "B", "B", "B", "B", "B", "Zr", "Zr", "B", "B", "B", "B", "B", "B", "B", "B", "B", "B", "B", "B", "B", "B", "B", "B", "B", "B", "B", "B"], "cartesian_positions_angstrom": [[-1.742, 4.229, -17.084], [-5.759, 7.092, -17.088], [-1.096, 8.015, -16.708], [-2.39, 8.967, -16.688], [2.939, 5.212, -16.643], [1.596, 6.115, -16.665], [-3.724, 5.716, -16.157], [0.252, 2.795, -16.117], [-3.645, 2.92, -16.05], [-5.142, 9.327, -15.941], [-1.201, 6.483, -15.923], [-6.364, 4.841, -15.956], [0.153, 5.507, -15.922], [-2.28, 1.97, -15.897], [-7.707, 5.809, -15.841], [-3.771, 8.384, -15.838], [0.272, 7.073, -15.171], [-3.614, 4.339, -15.205], [1.552, 3.111, -15.094], [-3.767, 9.943, -15.029], [-5.026, 5.374, -15.129], [-0.992, 2.582, -14.985], [0.082, 4.083, -15.004], [-2.498, 5.893, -14.976], [0.481, 1.576, -14.957], [-3.896, 6.946, -14.946], [2.138, 5.518, -14.443], [-1.621, 8.658, -14.426], [-2.719, 4.466, -13.794], [-6.245, 7.646, -13.795], [-4.99, 6.487, -13.7], [-1.196, 3.752, -13.516], [-7.149, 5.666, -13.008], [0.32, 7.152, -13.059], [-4.485, 4.799, -12.466], [-1.353, 1.912, -12.461], [0.275, 4.684, -12.312], [-2.181, 6.155, -12.367], [-3.269, 8.735, -12.011], [-5.908, 8.556, -12.005], [-3.962, 11.166, -10.173], [-1.913, 1.356, -10.065], [-4.072, 5.664, -10.061], [-0.055, 5.776, -10.036], [-6.076, 7.095, -9.97], [-2.144, 7.307, -9.942], [-0.03, 4.28, -8.046], [-1.985, 2.796, -8.058], [-4.014, 9.962, -8.043], [-3.966, 4.25, -8.046], [1.991, 2.865, -8.002], [-2.013, 8.599, -7.912], [-2.007, 7.095, -6.02], [-6.02, 7.095, -6.02], [2.007, 7.095, -6.02], [-4.013, 5.676, -6.02], [-8.027, 5.676, -6.02], [0.0, 5.676, -6.02], [-4.013, 4.257, -4.013], [-4.013, 9.932, -4.013], [0.0, 4.257, -4.013], [-2.007, 8.514, -4.013], [-6.02, 8.514, -4.013], [-2.007, 2.838, -4.013], [-2.007, 7.095, -2.007], [-6.02, 7.095, -2.007], [2.007, 7.095, -2.007], [-4.013, 5.676, -2.007], [-8.027, 5.676, -2.007], [0.0, 5.676, -2.007], [-4.013, 4.257, 0.0], [-4.013, 9.932, 0.0], [0.0, 4.257, 0.0], [-2.007, 8.514, 0.0], [-6.02, 8.514, 0.0], [-2.007, 2.838, 0.0], [-2.007, 7.095, 2.007], [-6.02, 7.095, 2.007], [2.007, 7.095, 2.007], [-4.013, 5.676, 2.007], [-8.027, 5.676, 2.007], [0.0, 5.676, 2.007], [-4.013, 4.257, 4.013], [-4.013, 9.932, 4.013], [0.0, 4.257, 4.013], [-2.007, 8.514, 4.013], [-6.02, 8.514, 4.013], [-2.007, 2.838, 4.013], [-2.007, 7.095, 6.02], [-6.02, 7.095, 6.02], [2.007, 7.095, 6.02], [-4.013, 5.676, 6.02], [-8.027, 5.676, 6.02], [0.0, 5.676, 6.02], [-0.009, 4.248, 8.012], [-6.014, 8.526, 8.009], [-4.003, 9.945, 8.028], [-4.014, 4.261, 8.028], [-2.018, 2.827, 8.026], [-2.006, 8.511, 8.028], [-0.022, 5.645, 10.016], [-8.007, 5.704, 10.021], [-6.001, 7.13, 10.015], [1.987, 7.067, 10.018], [-4.019, 5.682, 10.029], [-2.008, 7.089, 10.028], [-0.035, 4.204, 11.99], [-5.993, 8.566, 11.992], [-3.985, 9.978, 12.022], [-2.04, 2.789, 12.021], [-3.997, 4.24, 12.016], [-2.022, 8.533, 12.014], [0.037, 0.118, 13.967], [1.966, 6.975, 13.966], [-0.101, 5.531, 14.022], [-5.922, 7.236, 14.022], [-1.949, 7.148, 14.037], [-4.07, 5.628, 14.039], [-1.002, 4.532, 15.63], [-5.029, 8.237, 15.63], [-4.416, 9.806, 15.622], [-1.626, 2.966, 15.619], [-4.531, 4.323, 15.681], [-1.485, 8.46, 15.672], [-7.561, 5.41, 16.057], [1.532, 7.355, 16.057], [-2.236, 9.986, 16.059], [-3.783, 2.794, 16.063], [-3.008, 6.393, 16.709], [0.997, 3.54, 16.665], [0.301, 1.041, 17.198], [1.696, 6.055, 17.196], [3.092, 5.017, 17.185], [-1.095, 2.08, 17.187], [-5.03, 7.822, 17.27], [-0.997, 4.95, 17.27], [-0.844, 7.902, 17.338], [-5.185, 4.868, 17.341], [-3.748, 3.926, 17.366], [-2.272, 8.859, 17.368], [-6.454, 7.263, 18.152], [0.427, 5.509, 18.154], [-5.079, 6.3, 18.166], [-0.948, 6.473, 18.165], [-2.415, 4.436, 18.19], [-3.612, 8.348, 18.192], [-1.065, 3.434, 18.207], [-4.967, 9.34, 18.202], [3.003, 6.387, 18.269], [-1.004, 9.223, 18.428], [-3.671, 6.844, 18.992], [0.347, 4.011, 18.966], [1.65, 3.089, 18.96], [-2.356, 5.936, 18.996], [0.991, 7.806, 19.313], [-3.018, 10.66, 19.305], [-3.67, 8.246, 19.99], [0.368, 5.413, 19.974], [-4.984, 6.376, 19.982], [-0.961, 3.527, 19.987], [-6.386, 7.371, 19.968], [-2.355, 4.536, 19.994], [3.008, 6.387, 19.975], [-1.004, 9.221, 20.072], [-5.079, 9.238, 19.993], [-1.044, 6.39, 19.988], [1.626, 5.917, 20.898], [-2.408, 8.714, 20.929], [0.379, 1.196, 20.883], [-3.621, 4.064, 20.931], [-1.008, 2.175, 20.908], [-5.016, 5.034, 20.925], [3.003, 4.925, 20.895], [-1.018, 7.734, 20.927], [-5.034, 7.804, 20.929], [-0.979, 4.955, 20.928], [-3.664, 11.101, 21.804], [0.34, 8.277, 21.826], [1.639, 7.362, 21.821], [-2.367, 10.182, 21.816], [-3.009, 6.376, 21.758], [0.995, 3.553, 21.757], [0.388, 1.236, 22.654], [-3.617, 4.079, 22.704], [2.983, 4.905, 22.672], [-1.035, 7.723, 22.696], [1.609, 5.891, 22.688], [-2.417, 8.71, 22.696], [-0.994, 4.964, 22.633], [-5.018, 7.784, 22.634], [-0.998, 2.218, 22.69], [-5.012, 5.034, 22.698], [-2.342, 4.611, 23.605], [-6.384, 7.386, 23.595], [0.342, 5.377, 23.598], [-3.674, 8.206, 23.622], [-1.099, 6.367, 23.608], [-5.115, 9.196, 23.555], [-0.941, 3.563, 23.638], [-4.959, 6.386, 23.616], [3.02, 6.404, 23.542], [-1.009, 9.21, 23.561]]}}], "notes_on_the_results": {"notes": ["the search could add or remove atoms at the chemical potentials given, as if from a reservoir, and the interface energy includes what that gained; had the two crystals been their only source, with pure elements left over, the same cells would give 1.85 J/m², or less if those elements reacted in turn"]}, "run_times": ["structure search with the learned potential PET-MAD (202 atoms): 1,400 s on 16 vCPUs (AMD EPYC).", "r²SCAN relaxation in our DFT code (202 atoms): 807 s on 16 vCPUs (AMD EPYC).", "r²SCAN single point in our DFT code (202 atoms): 1,134 s on 16 vCPUs (AMD EPYC)."]}